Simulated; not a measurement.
{"formula": "SrMg5Si2", "space_group": "Immm", "property": "relaxed structure and formation energy", "method": {"name": "r²SCAN", "program": "dft", "known_error": "On alloys and other crystals with few anions or none in our tests, it missed measured formation enthalpies by 0.05 eV per atom and volumes by 1.5% on average. Its competing phases and elements may have used any of our builds. Put on one zero, their energies agreed within 0.13 meV per atom in nine of ten, but about one magnetic run in fifty ended in another state."}, "notes": ["A learned potential took the relaxation's first steps, and DFT finished it. No distortion of lower symmetry was looked for, except any that an order of spins or orbitals brings, so the crystal may be unstable against one.", "The hull is built from a list of measured and predicted phases of these elements, in the same method. Most of those were relaxed by a learned potential and then loosely by DFT, which in a few left the potential's cell as it was.", "The states at the Fermi level are averaged over about 0.1 eV.", "A label such as Mg1 counts that element's sites, in the structure's order.", "The formation energy is relative to fcc Sr (ferromagnetic in r²SCAN, unlike the real metal; the moments lower that metal by about 8 meV per Sr atom), hcp Mg and diamond Si.", "Our list of phases has no other structure of this formula, so none was compared."], "structure": {"cell": {"a": 4.294, "b": 8.056, "c": 10.645}, "sites": [["Sr", "2a", 0, 0, 0], ["Mg", "2d", 0.5, 0, 0.5], ["Mg", "8l", 0, 0.1843, 0.3475], ["Si", "4j", 0.5, 0, 0.2437]], "relaxed_in": "r²SCAN", "before_relaxation": {"source": "a calculated one from the Alexandria database", "space_group": "Immm", "cell": {"a": 4.313, "b": 8.09, "c": 10.65}, "sites": [["Sr", "2a", 0, 0, 0], ["Mg", "2d", 0.5, 0, 0.5], ["Mg", "8l", 0, 0.1851, 0.3482], ["Si", "4j", 0.5, 0, 0.2438]]}}, "values": {"formation_energy_eV_per_atom": -0.22, "energy_above_hull_meV_per_atom": 37, "cohesive_energy_eV_per_atom": 2.68, "band_gap_eV": 0.0, "states_at_fermi_level_per_eV_per_atom": 0.27, "unenhanced_sommerfeld_coefficient_mJ_per_K2_per_mol_of_atoms": 0.63, "density_g_per_cm3": 2.39, "volume_Å3_per_atom": 23.02, "magnetic_order": "none", "dimensions_of_bonding": 3, "is_polar": false, "nearest_neighbours_Å": {"Mg–Si": 2.72, "Sr–Si": 3.37}, "neighbours": {"Sr": "4 Si at 3.37 Å and 14 Mg (8 at 3.70, 4 at 3.99 and 2 at 4.03 Å)", "Mg1": "2 Si at 2.73 Å (180° apart), 8 Mg at 3.07 Å and 2 Sr at 4.03 Å", "Mg2": "3 Si (1 at 2.72 and 2 at 2.83 Å), 6 Mg at 2.97 to 3.25 Å and 2 Sr at 3.70 Å", "Si": "7 Mg (2 at 2.72, 1 at 2.73 and 4 at 2.83 Å) and 2 Sr at 3.37 Å"}, "lowest_mixture_of_other_formulas": [{"formula": "Sr5Mg19Si12", "space_group": "P-62m", "share_of_atoms": 0.643, "formation_energy_eV_per_atom": -0.321, "structure_is_from": "OQMD"}, {"formula": "Mg", "share_of_atoms": 0.25}, {"formula": "SrMgSi", "space_group": "P4/nmm", "share_of_atoms": 0.107, "formation_energy_eV_per_atom": -0.477, "structure_is_by_analogy": true}], "energy_above_that_mixture_meV_per_atom": 37}, "notes_on_the_results": {"notes": ["The relaxed crystal is itself among the listed phases, one from Alexandria.", "No moments survive from a start with parallel spins.", "It has no gap, as the valence and conduction bands overlap, by at least 0.66 eV."]}, "run_times": {"relaxation_and_ground_state": ["The learned potential PET-MAD, first guess at the structure, which DFT may not use (8 atoms): 10 s on 4 vCPUs (Intel Xeon).", "r²SCAN single point, 4 runs (8 atoms): from 6 s (192 k-points, light settings) to 13 s (540 k-points) on 4 vCPUs (AMD EPYC), summing to 44 s.", "r²SCAN relaxation (8 atoms, 288 k-points, 5 steps): 9 s on 16 vCPUs (AMD EPYC).", "r²SCAN single point with band energies, 2 runs (8 atoms, 288 k-points): 9 s (bands at 192 k-points) and 13 s (bands at 648 k-points) on 16 vCPUs (AMD EPYC).", "r²SCAN single point with band energies, 2 runs (8 atoms, 288 k-points): 11 s (bands at 30 k-points) and 12 s (bands at 36 k-points) on 4 vCPUs (AMD EPYC).", "Together these used 13 vCPU-minutes."]}}